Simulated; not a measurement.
{"formula": "Sr3Ag2Sn4", "space_group": "C2/m", "property": "orbital make-up of the electronic states", "method": {"name": "r²SCAN, with Löwdin's projections of the states", "program": "our DFT code", "known_error": "In our tests on 61 crystals, our DFT code and VASP agreed within 0.05 eV on a centre and 1 point on a share nine times in ten, but another choice of orbitals often changes a share by 10 to 60% of itself, and typically moves a centre by 0.1 eV, or by 0.3 for an early metal's d and 0.7 for a metal's p."}, "notes": ["Our DFT code projects the states on free atoms' orbitals, made orthogonal by Löwdin's method, and our own script averages over energy, so counts and shares are approximate.", "A shell's centre is the mean energy of the middle 80% of its filled states, over all its element's atoms, and its marks are the means around their 10% and 90% points. Its count includes its share of the bonds, so a formally empty shell has one too.", "Energies are from the Fermi level, and states are counted down to −12 eV, or −17 for Sn 5s and Sn 5p. A shell may have gaps between its marks, so its centre is a mean and needn't be a level. Weight in a distant band can pull a mark far out, and the centre too.", "Densities of states are of both spins, and are converged to about 5%, except beside narrow peaks and in dips. Those at the Fermi level are averaged over about 0.1 eV, so beside a steep edge they take in its tail.", "The rest of the states lies in shells that aren't named, such as most elements' outer s, or in no orbital, as between the atoms. Most metals' empty p shells aren't projected on, so their neighbours' counts and shares take in part of that weight.", "The empty d shell of Sr is projected on for the shares, and not for the counts.", "The d shell of Sr is wide enough to take in part of the neighbours' states, so its weight at the Fermi level can be too high.", "These states are calculated without spin–orbit coupling, which would split Sn 5p."], "values": {"filled_shells": {"Ag 4d": {"electrons_per_atom": 9.8, "centre_eV": -4.93, "lower_mark_eV": -5.4, "upper_mark_eV": -4.3}, "Sn 5s": {"electrons_per_atom": 1.6, "centre_eV": -7.24, "lower_mark_eV": -8.8, "upper_mark_eV": -3.0}, "Sn 5p": {"electrons_per_atom": 3.4, "centre_eV": -2.03, "lower_mark_eV": -5.2, "upper_mark_eV": -0.4}}, "states_at_the_fermi_level_per_eV_per_atom": 0.39, "mean_states_per_eV_per_atom_in_ranges_from_the_fermi_level": {"−1.5 to 0 eV": 0.54, "−0.3 to 0 eV": 0.44, "0 to 0.3 eV": 0.34, "0 to 1.5 eV": 0.31}, "shares_at_the_fermi_level_percent": {"Sn 5p": 56, "Sr 4d": 30, "Ag 4d": 4, "Sn 5s": 3, "the rest": 6}, "states_at_the_fermi_level_per_eV_per_atom_of_its_element": {"Sr 4d": 0.35, "Ag 4d": 0.073, "Sn 5s": 0.025, "Sn 5p": 0.49}}, "structure": {"cell": {"a": 11.868, "b": 4.85, "c": 9.406, "beta": 104.13}, "sites": [["Sr", "2a", 0, 0, 0], ["Sr", "4i", 0.3715, 0, 0.3084], ["Ag", "4i", 0.3159, 0, 0.6431], ["Sn", "4i", 0.0888, 0, 0.4139], ["Sn", "4i", 0.2908, 0, 0.9337]], "relaxed_in": "r²SCAN", "starting_structure": "a calculated one from the Alexandria database"}, "ground_state": {"method": "r²SCAN", "program": "our DFT code", "energy_above_hull_meV_per_atom": 19, "magnetic_order": "none"}, "notes_on_the_results": {"notes": ["Within 1.5 eV of the Fermi level the density of states, per eV and atom and averaged over about 0.1 eV, is highest (0.68) at −1.25 eV. It stays above half of that from −2.68 to +0.13 eV, which reaches beyond those 1.5 eV. Within 1.5 eV of the Fermi level it is lowest (0.28) at +0.40 eV."]}, "run_times": {"this_property": ["Our DFT code, r²SCAN single point with density of states, 2 runs (9 atoms, 256 k-points, 1,800-point k-mesh for the density of states): 40 to 55 s each on 16 vCPUs (AMD EPYC).", "Of these, the runs added for the analysis of the shells (methods run: r²SCAN) used 11 vCPU-minutes.", "Of these, the runs added for the analysis of the Fermi level (methods run: r²SCAN) used 15 vCPU-minutes.", "A calculation may also rest on runs that weren't added for it."]}}